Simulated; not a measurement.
{"formula": "LaAcNb2O8", "space_group": "I-4", "property": "electric field gradients and quadrupole couplings", "method": {"name": "r²SCAN", "program": "dft", "known_error": "In our tests on 74 crystals, 83 quadrupole couplings of various elements lay typically 10% from the measured ones, and within 25% four times in five, though small ones can be far off."}, "notes": ["The gradients are for atoms at rest. Vzz is the tensor's principal value of largest size. A coupling is the size of eQVzz/h, for the isotope's tabulated quadrupole moment Q (Stone, IAEA, INDC(NDS)-0833, 2021). A site's number counts its element's sites in the structure's order.", "We haven't compared a gradient at Ac with measurement, so the known error doesn't cover it.", "The values leave out spin–orbit coupling.", "The remaining notes are on the crystal's structure and ground state.", "In a wide-gap oxide of Ti, V, Nb, Ta, Mo or W, the gap in r²SCAN is typically 0 to 15% below the measured edge of absorption, by our tests."], "values": {"sites": {"La": {"Vzz_1e21_V_per_m2": -5.7, "asymmetry": 0.0, "isotope": "139La", "quadrupole_coupling_size_MHz": 28.4, "highest_NQR_line_MHz": 6.09}, "Ac": {"Vzz_1e21_V_per_m2": -14.2, "asymmetry": 0.0}, "Nb1": {"Vzz_1e21_V_per_m2": 8.4, "asymmetry": 0.0, "Vzz_axis": "along c", "isotope": "93Nb", "quadrupole_coupling_size_MHz": 65.0, "highest_NQR_line_MHz": 10.8}, "Nb2": {"Vzz_1e21_V_per_m2": 5.08, "asymmetry": 0.0, "Vzz_axis": "along c", "isotope": "93Nb", "quadrupole_coupling_size_MHz": 39.3, "highest_NQR_line_MHz": 6.55}, "O1": {"Vzz_1e21_V_per_m2": 1.48, "asymmetry": 0.25, "isotope": "17O", "quadrupole_coupling_size_MHz": 0.918, "highest_NQR_line_MHz": 0.272}, "O2": {"Vzz_1e21_V_per_m2": 1.41, "asymmetry": 0.53, "isotope": "17O", "quadrupole_coupling_size_MHz": 0.872, "highest_NQR_line_MHz": 0.249}}}, "structure": {"cell": {"a": 5.464, "c": 11.836}, "sites": [["La", "2a", 0, 0, 0], ["Ac", "2c", 0, 0.5, 0.25], ["Nb", "2b", 0, 0, 0.5], ["Nb", "2d", 0, 0.5, 0.75], ["O", "8g", 0.1502, 0.2563, 0.836], ["O", "8g", 0.1605, 0.7587, 0.4168]], "relaxed_in": "r²SCAN", "starting_structure": "a calculated one from the Alexandria database"}, "ground_state": {"method": "r²SCAN", "program": "dft", "energy_above_hull_meV_per_atom": 5, "magnetic_order": "none"}, "notes_on_the_results": {"notes": ["By Löwdin's projections, Nb1's d orbitals hold 3.12 electrons, and dxy + dx²−y² − (dxz + dyz)/2 − dz² is +0.07, with z along the axis of Vzz; Nb2's d orbitals hold 3.12 electrons, and dxy + dx²−y² − (dxz + dyz)/2 − dz² is +0.04, with z along the axis of Vzz. These counts move charge from anions to cations, so they compare only between sites with like neighbours, and to about 0.03 electron. A positive imbalance makes Vzz more positive, but uneven p orbitals, which aren't counted, often outweigh it."]}, "run_times": {"this_property": ["r²SCAN single point with electric field gradients (12 atoms, 200 k-points): 22 s on 4 vCPUs (Intel Xeon).", "r²SCAN single point (12 atoms, 200 k-points): 22 s on 4 vCPUs (Intel Xeon).", "Together these used 2.9 vCPU-minutes."]}}